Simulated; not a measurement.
{"formula": "Cu3CdTi4O12", "space_group": "Im-3", "property": "magnetic ground state among collinear orders", "method": {"name": "r²SCAN", "program": "dft", "known_error": "On insulators without a U in our tests, it told rightly whether a magnet has a net moment or is an antiferromagnet in 124 of 135, missed measured ordered moments by 0.4 μB on average, and gave an order to 9 of 22 that really have none. Its competing phases and elements may have used one too. Put on one zero, their energies agreed within 0.13 meV per atom in nine of ten, but about one magnetic run in fifty ended in another state."}, "notes": ["The moments are spins alone, and a site's is that within a sphere whose radius is about 0.4 of its atom's shortest bond."], "caution": "Some of these results are doubtful; see the notes after them.", "values": {"magnetic_order": "antiferromagnetic", "kind_of_order_is_decided_in_this_method": true, "net_moment_μB_per_formula_unit": 0.0, "site_moments_μB": {"Cu": [0.64, -0.64], "O": [0.07, -0.07]}, "list_of_orders": [{"order": "the ground state's order (spins opposed in all of the Cu–Cu pairs at 3.69 Å)", "energy_meV_per_magnetic_atom": -6.8}, {"order": "spins opposed in 1/3 of the Cu–Cu pairs at 3.69 Å", "energy_meV_per_magnetic_atom": -4.8}, {"order": "parallel spins", "energy_meV_per_magnetic_atom": 0}, {"order": "spins opposed in 2/3 of the Cu–Cu pairs at 3.69 Å", "energy_meV_per_magnetic_atom": 3.8}]}, "structure": {"cell": {"a": 7.384}, "sites": [["Cu", "6b", 0, 0.5, 0.5], ["Cd", "2a", 0, 0, 0], ["Ti", "8c", 0.25, 0.25, 0.25], ["O", "24g", 0, 0.1782, 0.3047]], "relaxed_in": "r²SCAN", "starting_structure": "a measured one from the Crystallography Open Database"}, "ground_state": {"method": "r²SCAN", "program": "dft", "energy_above_hull_meV_per_atom": 32}, "notes_on_the_results": {"notes": ["By their coarse meshes of k-points, the list's energies can be several meV off.", "Spins are opposed in all of the Cu–Cu pairs at 3.69 Å and in none at 5.22 Å. The spins form alternating (111) layers, 2.1 Å apart.", "This is the lowest state found from five collinear starts. The list's distances and energies, per Cu, are from rougher runs with fewer k-points, on the structure relaxed from parallel spins. With the full k-points, and relaxed only where that promised a gain, this state lies 6.8 meV per Cu below parallel spins. Relaxing this order promised next to no gain, so its structure is the one to which the parallel start relaxed. The list leaves out the state without moments, which lies at +320.", "Without a U, the gap in r²SCAN of a compound with moments on an open d shell can be several times too narrow."]}}